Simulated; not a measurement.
{"formula": "Cu2InAl3", "space_group": "P-4m2", "property": "orbital make-up of the electronic states", "method": {"name": "r²SCAN, with Löwdin's projections of the states", "program": "our DFT code", "known_error": "In our tests on 61 crystals, our DFT code and VASP agreed within 0.05 eV on a centre and 1 point on a share nine times in ten, but another choice of orbitals often changes a share by 10 to 60% of itself, and typically moves a centre by 0.1 eV, or by 0.3 for an early metal's d and 0.7 for a metal's p."}, "notes": ["Our DFT code projects the states on free atoms' orbitals, made orthogonal by Löwdin's method, and our own script averages over energy, so counts and shares are approximate.", "A shell's centre is the mean energy of the middle 80% of its filled states, over all its element's atoms, and its marks are the means around their 10% and 90% points. Its count includes its share of the bonds, so a formally empty shell has one too.", "Energies are from the Fermi level, and states are counted down to −12 eV, or −17 for In 5s, In 5p and Al 3p. A shell may have gaps between its marks, so its centre is a mean and needn't be a level. Weight in a distant band can pull a mark far out, and the centre too.", "Densities of states are of both spins, and are converged to about 5%, except beside narrow peaks and in dips. Those at the Fermi level are averaged over about 0.1 eV, so beside a steep edge they take in its tail.", "The rest of the states lies in shells that aren't named, such as most elements' outer s, or in no orbital, as between the atoms. Most metals' empty p shells aren't projected on, so their neighbours' counts and shares take in part of that weight.", "These states are calculated without spin–orbit coupling, which would split In 5p."], "values": {"filled_shells": {"Cu 3d": {"electrons_per_atom": 9.7, "centre_eV": -4.11, "lower_mark_eV": -4.9, "upper_mark_eV": -3.4}, "In 5s": {"electrons_per_atom": 1.1, "centre_eV": -6.2, "lower_mark_eV": -9.4, "upper_mark_eV": -1.9}, "In 5p": {"electrons_per_atom": 2.3, "centre_eV": -3.6, "lower_mark_eV": -7.8, "upper_mark_eV": -0.7}, "Al 3p": {"electrons_per_atom": 2.2, "centre_eV": -3.51, "lower_mark_eV": -7.7, "upper_mark_eV": -0.7}}, "states_at_the_fermi_level_per_eV_per_atom": 0.26, "mean_states_per_eV_per_atom_in_ranges_from_the_fermi_level": {"−1.5 to 0 eV": 0.34, "−0.3 to 0 eV": 0.29, "0 to 0.3 eV": 0.26, "0 to 1.5 eV": 0.24}, "shares_at_the_fermi_level_percent": {"Al 3p": 55, "In 5p": 19, "Cu 3d": 6, "In 5s": 2, "the rest": 18}, "states_at_the_fermi_level_per_eV_per_atom_of_its_element": {"Cu 3d": 0.049, "In 5s": 0.031, "In 5p": 0.3, "Al 3p": 0.29}}, "structure": {"cell": {"a": 4.153, "c": 5.89}, "sites": [["Cu", "2g", 0, 0.5, 0.2661], ["In", "1a", 0, 0, 0], ["Al", "1b", 0.5, 0.5, 0], ["Al", "1c", 0.5, 0.5, 0.5], ["Al", "1d", 0, 0, 0.5]], "relaxed_in": "r²SCAN", "starting_structure": "a calculated one from the Open Quantum Materials Database"}, "ground_state": {"method": "r²SCAN", "program": "our DFT code", "energy_above_hull_meV_per_atom": 53, "magnetic_order": "none"}, "notes_on_the_results": {"notes": ["Within 1.5 eV of the Fermi level the density of states, per eV and atom and averaged over about 0.1 eV, is highest (0.39) at the lower end of that range. Within 1.5 eV of the Fermi level it is lowest (0.21) at +1.15 eV."]}, "run_times": {"this_property": ["Our DFT code, r²SCAN single point with density of states (6 atoms, 486 k-points, 2,816-point k-mesh for the density of states): 99 s on 4 vCPUs (Intel Xeon)."]}}